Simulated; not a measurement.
{"formula": "Pb2O3", "space_group": "Pnma", "property": "band gap", "method": {"name": "HSE06, without phonons or spin–orbit coupling, but for the values that name the coupling", "program": "dft", "known_error": "In our tests on 150 semiconductors to which it gave 1 to 4 eV, HSE06 missed the measured gap by 0.3 eV on average, and was up to about 1 eV too narrow in ionic ones."}, "notes": ["HSE06's band edges were sought on its k-mesh, at points where the ground state's bands lie at or near their edges, and where its own levels pointed to a narrower gap. So a place that symmetry doesn't fix is usually taken from those bands, and is only rough.", "The change that spin–orbit coupling makes to the gap is from HSE06 made self-consistent with it.", "Coordinates of k are in the reciprocal axes of the conventional cell."], "caution": "The crystal's structure or ground state is in some doubt; see the notes after the results.", "values": {"band_gap_eV": 1.12, "gap_type": "indirect", "valence_top_at": "near k = (0.48, 0, 0.25)", "conduction_bottom_at": "Γ", "least_direct_gap_eV": 1.23, "least_direct_gap_at": "Γ", "band_gap_with_spin_orbit_eV": 1.11, "least_direct_gap_with_spin_orbit_eV": 1.22}, "structure": {"cell": {"a": 6.019, "b": 8.48, "c": 5.877}, "sites": [["Pb", "4a", 0, 0, 0], ["Pb", "4c", 0.0369, 0.25, 0.4972], ["O", "4c", 0.4715, 0.25, 0.5945], ["O", "8d", 0.1974, 0.5427, 0.6909]], "relaxed_in": "r²SCAN", "starting_structure": "a calculated one from the Open Quantum Materials Database"}, "ground_state": {"method": "r²SCAN", "program": "dft", "energy_above_hull_meV_per_atom": 59, "band_gap_eV": 0.67, "band_gap_with_spin_orbit_eV": 0.66, "magnetic_order": "none"}, "notes_on_the_results": {"notes": ["The remaining notes are on the crystal's structure and ground state.", "Another structure of this formula, one from the Materials Project in space group P2_1/c, lies 50 meV per atom below the crystal."]}, "run_times": {"this_property": ["HSE06 single point with band energies, 2 runs (20 atoms, bands at 1 k-point): 27 s (18 k-points) and 80 s (64 k-points) on 16 vCPUs (AMD EPYC).", "HSE06+SOC single point with band energies (20 atoms, 18 k-points, bands at 1 k-point): 1.8 min on 32 vCPUs (AMD EPYC).", "Together these used 85 vCPU-minutes."]}}